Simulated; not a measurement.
{"material": "amorphous B₆₂Si₂₆Zr₁₂ oxide", "family": "silicate glasses and oxynitrides", "design": {"base": "B", "second": "Zr", "second_percent": 12, "third": "Si", "third_percent": 26, "fourth": null, "fourth_percent": 0, "nitrogen": 0}, "nominal_atomic_percent": {"B": 23.05, "O": 62.83, "Si": 9.67, "Zr": 4.46}, "method": "One cell of this glass, which learned potentials quenched from the melt and DFT then relaxed. One cell's values scatter about the glass's. Springs kept the hot anions from pairing. So fast a quench leaves more disorder than a real glass has, and the composition may really crystallise or unmix. VASP then calculated the cells in r²SCAN+rVV10 at one k-point, without spin. A cell counts as relaxed if no force is over 0.15 eV/Å. A learned potential proposes how the ions follow a strain or a field, and directions in which it slides are pinned. That can leave one cell's modulus a fifth too high. The moduli are Voigt's averages, an upper bound. Neighbours are counted within 1.32 times the cation's usual distance to its three nearest anions, and their means are over the cations. The mean bond length averages each kind of bond's median. The formation energy is from the elements' crystals and molecules, whose runs had their own cutoff and k-meshes, with no correction. The electrons' responses are plain r²SCAN's. The spectrum is of independent electrons on a finer mesh, with the empty bands raised by HSE06's shift. Tauc's line is fitted where α is 30,000 to 200,000 per cm, and no gap is given where it ends well below the cells' lowest transitions. The index is at 633 nm, from ε∞ in a finite field, with that spectrum's dispersion.", "check_against_measurements": {"summary": "Against measurements on dense films and bulk glasses of oxides and oxynitrides, this method's mean error, and its root-mean-square error in a change, were: density 1% low and 5% (45 cases); Young's modulus 18% low and 21% (29 cases); index 1% high and 3% (34 cases); dielectric constant κ 3% low and 37% (76 cases); Tauc gap 13% low and 23% (31 cases, and 1 with no value). Over amorphous materials of all sorts, they were 1% high and 2% for 50 bond lengths, and 1% high and 13% for 53 coordination numbers. No formation energy or thermal conductivity was compared.", "properties": {"density": {"bar": "met", "least_change_taken_as_resolved": "12%"}, "Young's modulus": {"bar": "missed, with an error in a change of 21% (23% among films), against a bar of 11% and 64% for predicting no change", "least_change_taken_as_resolved": "26%"}, "refractive index": {"bar": "missed, with an error in a change of 4.1% among films, against a bar of 3.5% and 19% for predicting no change", "least_change_taken_as_resolved": "7%"}, "dielectric constant κ": {"bar": "missed, with an error in a change of 37% (45% among films), against a bar of 15% and 90% for predicting no change", "least_change_taken_as_resolved": "57%"}, "Tauc gap": {"bar": "missed, with an error in a change of 23%, against a bar of 9% and 39% for predicting no change", "least_change_taken_as_resolved": "26%"}, "mean bond length": {"bar": "missed, with an error in a change of 2.7% among films, against a bar of 2% and 22% for predicting no change", "least_change_taken_as_resolved": "4%"}, "mean coordination number": {"bar": "missed, with an error in a change of 13% (15% among films), against a bar of 10% and 69% for predicting no change", "least_change_taken_as_resolved": "17%"}}}, "atoms_in_the_cell": {"B": 22, "O": 61, "Si": 10, "Zr": 4}, "density_g_per_cm3": 2.418, "youngs_modulus_gpa": 47.038, "mean_coordination": 3.583, "mean_bond_length_angstrom": 1.559, "formation_energy_ev_per_atom": -2.774, "bulk_modulus_gpa": 31.674, "shear_modulus_gpa": 18.778, "failures": [], "structure_from_the_learned_potential": {"cubic_cell_side_angstrom": 10.798, "positions_angstrom": {"B": [[6.283, 2.654, 10.499], [3.854, 9.002, 9.63], [6.312, 0.631, 2.114], [1.163, 2.429, 6.279], [5.9, 8.422, 2.893], [3.56, 6.083, 6.383], [9.458, 4.714, 8.885], [1.193, 7.224, 6.961], [3.806, 7.003, 0.305], [2.522, 2.628, 0.631], [0.312, 5.261, 10.53], [4.783, 8.034, 7.149], [7.058, 6.795, 1.339], [8.385, 8.885, 6.235], [0.461, 7.981, 2.69], [10.261, 10.075, 3.09], [2.214, 9.327, 7.758], [5.335, 7.082, 9.254], [1.604, 0.974, 9.938], [0.087, 0.865, 7.844], [9.471, 6.757, 6.527], [8.044, 9.332, 3.846]], "O": [[0.305, 4.962, 1.067], [5.517, 2.539, 4.69], [1.166, 0.815, 8.684], [4.651, 0.987, 7.012], [4.907, 6.522, 10.426], [3.159, 3.813, 0.698], [3.198, 6.352, 1.296], [2.125, 4.709, 2.969], [5.76, 1.482, 9.988], [6.335, 7.23, 2.424], [6.046, 3.675, 7.334], [4.128, 10.57, 4.675], [3.264, 8.195, 10.692], [2.702, 9.612, 9.027], [7.118, 1.294, 2.977], [6.517, 7.105, 8.712], [0.145, 8.987, 3.573], [8.903, 10.094, 3.145], [9.725, 0.336, 8.322], [0.878, 6.4, 10.043], [7.52, 1.615, 7.806], [4.341, 7.883, 8.558], [8.852, 7.917, 7.11], [0.033, 6.626, 6.634], [5.178, 9.245, 6.742], [7.199, 3.884, 3.179], [7.951, 10.079, 6.691], [4.589, 8.766, 2.768], [3.682, 4.791, 6.244], [4.945, 0.568, 2.301], [2.36, 2.076, 10.188], [7.097, 3.417, 9.739], [10.51, 4.323, 9.665], [8.835, 3.868, 7.94], [0.47, 6.713, 3.152], [1.198, 8.378, 7.786], [4.674, 6.943, 6.387], [7.073, 5.45, 1.118], [2.683, 9.853, 6.636], [0.254, 1.364, 6.607], [9.021, 5.985, 9.018], [6.817, 10.791, 0.987], [7.402, 10.197, 9.275], [8.789, 5.826, 5.88], [8.226, 2.583, 5.096], [0.684, 8.306, 1.395], [7.718, 7.641, 0.523], [2.471, 2.265, 6.14], [2.003, 2.004, 1.74], [4.818, 4.717, 2.532], [10.316, 4.346, 3.52], [2.565, 10.342, 2.528], [0.065, 0.344, 2.491], [9.976, 8.799, 9.774], [4.936, 9.768, 10.048], [6.002, 3.021, 0.976], [2.358, 6.752, 6.527], [0.492, 3.609, 6.103], [8.438, 8.587, 4.922], [1.325, 0.044, 0.162], [6.727, 9.326, 3.492]], "Si": [[7.324, 3.184, 8.133], [4.067, 10.281, 3.105], [1.496, 0.464, 1.773], [6.185, 10.749, 10.288], [6.995, 2.516, 4.053], [0.58, 5.167, 2.66], [4.18, 10.476, 6.279], [8.158, 0.191, 8.015], [6.278, 4.31, 1.941], [3.341, 4.859, 1.93]], "Zr": [[8.34, 7.748, 9.447], [0.976, 8.384, 10.271], [4.445, 2.906, 6.282], [9.566, 4.047, 5.319]]}}, "structure_relaxed_by_dft": {"cubic_cell_side_angstrom": 10.85, "positions_angstrom": {"B": [[6.253, 2.575, 10.465], [4.075, 9.132, 9.794], [6.484, 0.635, 2.129], [1.199, 2.398, 6.389], [5.966, 8.357, 2.763], [3.375, 6.127, 6.542], [9.431, 4.851, 8.873], [1.286, 7.532, 7.275], [3.716, 7.042, 0.236], [2.355, 2.59, 0.491], [0.117, 5.248, 10.684], [4.729, 8.134, 7.225], [7.062, 6.719, 1.208], [8.175, 8.994, 6.177], [0.439, 7.955, 2.84], [10.403, 10.102, 3.201], [2.531, 9.628, 8.024], [5.374, 7.028, 9.328], [1.534, 0.752, 9.968], [0.097, 0.615, 7.823], [9.619, 7.131, 6.667], [8.102, 9.373, 3.741]], "O": [[0.091, 4.957, 1.173], [5.477, 2.65, 4.618], [1.089, 0.328, 8.759], [4.788, 1.066, 6.949], [4.822, 6.507, 10.473], [2.916, 3.822, 0.502], [3.031, 6.373, 1.173], [2.078, 4.668, 2.876], [5.782, 1.369, 9.958], [6.292, 7.14, 2.271], [6.08, 3.69, 7.283], [4.207, 10.612, 4.685], [3.242, 8.284, 10.675], [3.326, 10.057, 9.069], [7.19, 1.324, 3.065], [6.576, 6.881, 8.849], [0.166, 8.98, 3.719], [9.05, 10.196, 3.24], [9.732, 0.087, 8.126], [0.763, 6.35, 10.2], [7.671, 1.667, 7.843], [4.521, 7.972, 8.652], [8.573, 8.051, 7.107], [10.837, 7.672, 6.969], [5.201, 9.315, 6.792], [7.113, 3.929, 3.056], [7.77, 10.227, 6.57], [4.66, 8.714, 2.875], [3.669, 4.861, 6.349], [5.125, 0.415, 2.272], [2.035, 2.008, 10.126], [7.037, 3.386, 9.715], [10.287, 4.366, 9.824], [8.786, 4.018, 7.921], [0.45, 6.677, 3.279], [1.745, 8.482, 8.256], [4.356, 7.126, 6.44], [7.027, 5.381, 0.94], [2.742, 10.046, 6.758], [0.354, 1.288, 6.701], [9.211, 6.183, 8.826], [7.082, 0.165, 0.956], [7.46, 10.216, 9.235], [9.35, 6.039, 5.972], [8.168, 2.806, 5.124], [0.608, 8.283, 1.531], [7.794, 7.573, 0.453], [2.502, 2.279, 6.16], [2.079, 1.914, 1.653], [4.711, 4.692, 2.279], [10.38, 4.298, 3.67], [2.709, 10.334, 2.516], [0.214, 0.274, 2.578], [10.029, 8.78, 9.845], [5.24, 9.587, 10.431], [5.944, 2.933, 0.887], [2.074, 6.564, 6.796], [0.472, 3.561, 6.303], [8.272, 8.636, 4.882], [1.41, 10.709, 0.199], [6.912, 9.288, 3.1]], "Si": [[7.337, 3.22, 8.121], [4.197, 10.262, 3.126], [1.606, 0.368, 1.788], [6.345, 10.762, 10.38], [6.984, 2.628, 4.033], [0.516, 5.143, 2.737], [4.251, 10.581, 6.296], [8.147, 0.174, 7.93], [6.201, 4.273, 1.786], [3.212, 4.849, 1.747]], "Zr": [[8.334, 7.837, 9.414], [0.918, 8.309, 10.466], [4.455, 2.977, 6.256], [9.648, 4.121, 5.488]]}}, "run_times": ["melt and quench on the learned potential PET-MAD-S 1.6 (with VASP's single points, to correct its pressure), 6 runs (97 to 102 atoms): 2,777 to 9,282 s each on 4 vCPUs (AMD EPYC, Intel Xeon).", "r²SCAN+rVV10 relaxation in VASP, 6 runs (97 to 102 atoms): 296 to 2,071 s each on 16 vCPUs (AMD EPYC, Intel Xeon).", "r²SCAN response to a field in VASP, 4 runs (97 to 102 atoms): 662 to 1,539 s each on 16 vCPUs (AMD EPYC, Intel Xeon).", "r²SCAN response to a field in VASP (again, by damped steps, as the Born charges had missed their sum rule) (102 atoms): 2,541 s on 16 vCPUs (AMD EPYC).", "r²SCAN+rVV10 force constants in VASP, 4 runs (97 to 102 atoms): 598 to 855 s each on 16 vCPUs (AMD EPYC, Intel Xeon).", "r²SCAN+rVV10 elastic constants in VASP, 6 runs (97 to 102 atoms): 715 to 1,237 s each on 16 vCPUs (AMD EPYC).", "HSE06 levels in VASP, 4 runs (97 to 102 atoms): 107 to 193 s each on 16 vCPUs (AMD EPYC, Intel Xeon).", "r²SCAN optical spectrum in VASP, 4 runs (97 to 102 atoms): 414 to 1,011 s each on 16 vCPUs (AMD EPYC)."]}